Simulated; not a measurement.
{"property": "core-level binding energies and their shifts (XPS)", "surface": "hydroxylated monoclinic HfO₂(-111), with 2.3 terminal OH and 2.3 bridging OH per nm²", "species": "B2H6 (diborane), after a reaction on the surface. 1 of its B is bonded to 1 O of the surface; 2 of its H are each bonded to 1 Hf of the surface. It has rearranged. Within the adsorbate 1 B–H bond opened.", "structure_from": "r²SCAN+rVV10 in our DFT code relaxed it, after a search with a learned potential. That search was for the whole adsorbate and met this product on the way, so other products may lie lower, and the barrier to it wasn't calculated. In that functional it lies at -1.28 eV from the clean slab and the free adsorbate.", "series": ["Core levels of the products of the adsorption of B2H6 on hydroxylated crystalline oxides, changing the oxide", "Core levels of the products of the adsorption of B2H6 on hydroxylated HfO₂, changing its form and face", "Core levels of the products of the adsorption of B2H6 on the metals, nitrides and oxides that meet in selective deposition, changing the surface", "Core levels of the products of the adsorption of B2H6 on monoclinic HfO₂(-111), changing how the surface is ended"], "slab": "The slab was cut from the bulk crystal, with 3 trilayers, of which the lowest is held. Water was split on it, at places that were sought with the learned potential PET-MAD and ranked in r²SCAN+rVV10. Its back has the same ending, which is held too. Here its cell has 18 H, 78 O, 36 Hf and 2 B in all, on 1.31 nm², which makes 0.76 of the added species per nm². A terminal OH can lean over to bridge two Hf at almost no change of energy, so an adsorbate can move it. On the like face of ZrO₂ every OH is bridging.", "definition": "A binding energy is the energy that takes one electron out of that atom's core shell, with the other electrons relaxed and the nuclei held, as in the main line of an X-ray photoelectron spectrum (XPS). It counts from the clean face's vacuum level, with the substrate's own lines held where they are on the clean face, as spectra are aligned in practice. A measured spectrum counts from the sample's Fermi level, and so lies several eV lower, so it's the distances between the lines here, the substrate's included, that compare with one. A shift is this line less the other, so that a positive one is a higher binding energy. Its initial-state part is the change in the depth of the shell's Kohn–Sham level without a hole, and its final-state part is the rest, which is negative where the hole is better screened. Satellites, multiplets and vibrations are left out.", "method": "Plane-wave PAW DFT in VASP 6.6.1, in r²SCAN, HSE06 and PBEsol, all on that one structure, with a cutoff of 450 eV, real-space projectors, Gaussian smearing of 0.05 eV, the Γ point, and the Coulomb kernel cut off across the vacuum. The PAW files are H, O, Hf_sv_GW and B. Each energy is the difference of two self-consistent total energies, with and without the hole (ΔSCF). The hole is spherical and has no spin, and the rest of the core is frozen. The runs have no spin. The electron leaves the slab. Our own classical correction turns the thin slab, with a hole in every cell, into a thick solid with one hole. It treats the hole as a charge in a layered dielectric (after Komsa and Pasquarello, Phys. Rev. Lett. 110, 095505, 2013), whose permittivity is the slab's own answer to a field in r²SCAN. With a hole the bands' fillings are held, with few or no empty bands, so VASP's warnings of too few bands and of their order are expected. The energy is minimised until a step gains under 3 meV, or for at most 16 steps (twice, if those still gain over 30), in PBEsol from the ground state's orbitals, and then in each other functional from the last one's. That aims at the state which grows out of the ground state, though where the hole pulls an empty level down, electrons can drift into it. Charges are Bader's, from critic2, and count the hole's own. They're only a rough guide to a shift, since a hole makes its atom's basin swell, and the border between two atoms of one element moves easily. So a species' gain of Bader electrons overstates what the hole draws from the slab, most of all where its atom is bonded to the surface. A bond here is a distance within about 0.4 Å of the sum of two covalent radii.", "scale": "The calculation gives only differences, so each functional is made to match one measured line of each element, which no shift depends on: B 1s at 199.98 eV in BCl3 gas (as given by Beach, 1985); O 1s at 539.9 eV in H2O gas (as given by Ozaki et al., 2016); Hf 4f7/2 at 14.2 eV from the Fermi level in hafnium (as given by the X-Ray Data Booklet), with HSE06 made to match r²SCAN on HfCl4 gas instead. ", "known_errors": "Our lab check was on OH, water and small molecules on oxides, half of them on TiO₂. r²SCAN missed 14 measured shifts between two lines of one element in one sample by 0.30 eV on average, or 11% of their mean size (HSE06 by 0.31 eV and PBEsol by 0.29 eV), and by 1.1 at most, and had the right sign in 14 of the 14 of 0.2 eV or more. It missed 4 distances between lines of unlike elements by 0.34 eV on average, or 0.16% (HSE06 by 0.26 eV and PBEsol by 0.53 eV), and by 0.5 at most. That met our own marks. It had no case like this one, with such a species on this sort of substrate, so these values' errors may be larger. A transition metal's own line in a compound is less sure: r²SCAN missed 6 measured shifts of Ti, Cr, Fe and Co between gases by 0.45 eV on average, or 18% (HSE06 by 0.30 eV). The scale of Hf is set in a metallic crystal, and carries over to other materials less well. On such scales r²SCAN's binding energies of gases were off from measurements by -0.1 to +0.1 eV for Sn, -1.2 to -0.3 eV for Ti, -1.1 to -0.3 eV for Cr, +0.3 to +0.4 eV for Fe and +0.2 to +0.9 eV for Co (at most 0.3%), and no other element was tested. A distance between such a line and another element's has that error too, and shifts between like compounds should be surer. On the molecules by which we chose the PAW files, r²SCAN's shifts differed on average from those of all-electron PySCF, whose whole core relaxes, by 0.10 eV for B (3%; 5 molecules; 0.12 eV in the final-state part alone), 0.03 eV for O (2%; 8 molecules; 0.05 eV in the final-state part alone) and 0.04 eV for Hf (2%; 3 molecules; 0.25 eV in the final-state part alone). In tests on a few insulators and semiconductors, a line moved by 0.03 eV on average and 0.16 at most with the holes twice as far apart, at the same coverage (21 holes, in PBEsol); by 0.03 eV on average and 0.10 at most with a thicker slab (9 holes, in PBEsol); by 0.01 eV on average and 0.08 at most with a finer k-mesh (15 holes, in PBEsol); by 0.03 eV on average and 0.13 at most with a cutoff of 600 eV and exact projectors (9 holes, in r²SCAN). Between our thin slabs of one compound, the distance of the substrate's own lines from each other varies by up to about 0.4 eV (0.7 in SrTiO₃). No shift of a surface species from a free molecule was checked against measurements, and such a one also has the error of the face's vacuum level. The lines are for this coverage, and include the field of the species in the other cells. In three PBEsol tests outside metals, a quarter of the coverage moved a line by 0.14 to 0.37 eV, or 14 to 27% of the species' change to the vacuum level. A line also depends on its structure: bonds 0.02 Å shorter moved one molecule's Hf 4f by 0.22 eV.", "substrate": {"about": "Its own lines are of a hole on one atom near the clean slab's middle, which is only 5 Å under its outermost atoms, moved by their initial-state shifts to the mean of that element's atoms there.", "binding_energy_eV": {"Hf 4f7/2": {"r²SCAN": 21.33, "HSE06": 21.31, "PBEsol": 20.97}, "O 1s": {"r²SCAN": 535.2, "HSE06": 535.2, "PBEsol": 535.35}}, "standard_deviation_of_those_atoms'_levels_in_r²SCAN_eV": {"Hf": 0.05, "O": 0.21}, "electronic_permittivity_in_the_slab's_middle_in_r²SCAN": 4.5, "change_of_the_vacuum_level_from_the_clean_face's_in_r²SCAN_eV": 0.19}, "lines": [{"line": "B 1s", "atom": "B1", "which_is": "B in B2H6, bonded to 3 H, and to O of the surface", "atoms_like_it_with_itself": 1, "bond_lengths_ang": {"H": [1.19, 1.23, 1.35], "surface O": [1.46]}, "height_over_the_clean_face's_outermost_heavy_atom_ang": 0.9, "binding_energy_eV": {"r²SCAN": 195.62, "HSE06": 195.52, "PBEsol": 195.7}, "shifts": [{"from": "free B2H6's B bonded to 4 H and B", "eV": {"r²SCAN": -1.18, "HSE06": -1.13, "PBEsol": -1.31}, "initial-state_part_in_r²SCAN_eV": 0.57, "final-state_part_in_r²SCAN_eV": -1.75}], "in_r²SCAN": {"bader_charge_without_and_with_the_hole_e": [1.98, 0.58], "species'_gain_of_bader_electrons_with_the_hole": 0.43, "correction_for_the_hole's_images_already_included_eV": 2.64}}, {"line": "B 1s", "atom": "B2", "which_is": "B in B2H6, bonded to 4 H", "atoms_like_it_with_itself": 1, "bond_lengths_ang": {"H": [1.19, 1.2, 1.25, 1.29]}, "height_over_the_clean_face's_outermost_heavy_atom_ang": 1.3, "binding_energy_eV": {"r²SCAN": 193.83, "HSE06": 193.72, "PBEsol": 193.99}, "shifts": [{"from": "free B2H6's B bonded to 4 H and B", "eV": {"r²SCAN": -2.98, "HSE06": -2.92, "PBEsol": -3.02}, "initial-state_part_in_r²SCAN_eV": -1.02, "final-state_part_in_r²SCAN_eV": -1.96}], "in_r²SCAN": {"bader_charge_without_and_with_the_hole_e": [1.77, 0.03], "species'_gain_of_bader_electrons_with_the_hole": 0.2, "correction_for_the_hole's_images_already_included_eV": 2.68}}, {"line": "O 1s", "atom": "O3", "which_is": "surface O bonded to H and Hf, and to B of the species", "atoms_like_it_with_itself": 1, "bond_lengths_ang": {"H": [0.96], "Hf": [2.22], "species B": [1.46]}, "height_over_the_clean_face's_outermost_heavy_atom_ang": 0.2, "binding_energy_eV": {"r²SCAN": 538.45, "HSE06": 538.43, "PBEsol": 538.42}, "shifts": [{"from": "the substrate's own line", "eV": {"r²SCAN": 3.25, "HSE06": 3.24, "PBEsol": 3.07}, "initial-state_part_in_r²SCAN_eV": 1.72, "final-state_part_in_r²SCAN_eV": 1.53}], "in_r²SCAN": {"bader_charge_without_and_with_the_hole_e": [-1.41, -0.9], "correction_for_the_hole's_images_already_included_eV": 2.54}}, {"line": "Hf 4f7/2", "atom": "Hf4", "which_is": "surface Hf bonded to 6 O and H", "atoms_like_it_with_itself": 2, "bond_lengths_ang": {"O": [2.0, 2.09, 2.1, 2.15, 2.16, 2.26], "H": [2.32]}, "height_over_the_clean_face's_outermost_heavy_atom_ang": -1.9, "binding_energy_eV": {"r²SCAN": 21.4, "HSE06": 21.4, "PBEsol": 21.04}, "shifts": [{"from": "the substrate's own line", "eV": {"r²SCAN": 0.08, "HSE06": 0.09, "PBEsol": 0.07}, "initial-state_part_in_r²SCAN_eV": 0.03, "final-state_part_in_r²SCAN_eV": 0.05}], "in_r²SCAN": {"bader_charge_without_and_with_the_hole_e": [2.62, 2.75], "range_of_the_like_atoms'_initial-state_shifts_from_this_one_eV": [0.0, 0.14], "correction_for_the_hole's_images_already_included_eV": 2.28}}], "agreement_of_the_functionals": {"shifts_whose_sign_they_agree_on": 3, "shifts_whose_sign_they_disagree_on": 0, "other_shifts_within_0.1_eV_of_zero_in_one_or_more": 1, "their_mean_span": "0.12 eV, or 6% of the shifts' mean size"}, "clean_face's_top_atoms'_binding_energies_in_r²SCAN_eV": ["O bonded to H and Hf, 0.0 Å deep: 535.96", "Hf bonded to 7 O, 1.9 Å deep: 21.28", "Hf bonded to 7 O, 2.2 Å deep: 21.59", "O bonded to H and 2 Hf, 0.6 Å deep: 536.22", "O bonded to 3 Hf, 1.3 Å deep: 534.75", "O bonded to 3 Hf, 1.2 Å deep: 535.15", "Hf bonded to 6 O, 1.9 Å deep: 21.52", "O bonded to 4 Hf, 2.8 Å deep: 535.51", "O bonded to 3 Hf, 2.0 Å deep: 534.75", "O bonded to 3 Hf, 1.7 Å deep: 535.11", "O bonded to 3 Hf, 3.2 Å deep: 535.19"], "structure": {"about": "In Å, with z along the outward normal. The atoms with lines are numbered, and the rest of the species and the slab's nearest atoms follow.", "cell_ang": [[11.87, 0.0, 0.0], [-4.945, 11.033, 0.0], [0.0, 0.0, 23.0]], "atoms": ["B1 0.00 0.00 0.00", "B2 -1.40 -1.85 0.49", "O3 1.26 -0.25 -0.71", "Hf4 -1.47 0.99 -2.75", "H -0.70 0.83 -0.56", "H -2.15 -1.21 1.15", "H 0.12 0.16 1.17", "H -0.60 -2.57 1.04", "H -0.75 -1.07 -0.31", "H -2.04 -2.49 -0.37", "H 1.98 -0.52 -0.14", "O -1.42 0.75 -4.74", "H 0.18 -3.45 -0.61", "O -2.71 -0.55 -2.07", "O 0.56 1.56 -2.74", "Hf -1.62 -2.42 -2.46", "O -1.89 3.02 -2.20", "O -0.33 -0.84 -2.79", "Hf 1.63 -0.28 -2.90", "O -3.54 1.43 -3.52", "O 0.15 -3.26 -1.55", "O -2.55 -4.38 -2.22", "O 3.60 -0.66 -2.12", "H -4.14 -4.57 -0.29", "H -3.47 2.71 -0.31", "Hf -3.19 1.56 -5.60", "Hf -4.49 -0.56 -3.09", "Hf -3.97 3.36 -2.79", "O 2.08 -2.25 -3.52", "O -3.41 -2.39 -3.65", "O -4.91 -4.57 -0.86"]}, "run_times": ["the ground state of a slab in VASP, in PBEsol and then r²SCAN and then HSE06, with its answer to a field (134 atoms): 3,761 s on 16 vCPUs (AMD EPYC).", "a core hole of a slab in VASP, in PBEsol and then r²SCAN and then HSE06, 4 runs (134 atoms): 1,995 to 2,773 s each on 16 vCPUs (AMD EPYC)."]}